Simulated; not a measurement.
{"formula": "Ce4WO10", "space_group": "I4/m", "property": "band gap", "method": {"name": "HSE06, without phonons or spin–orbit coupling", "program": "dft", "known_error": "In our one test on a magnet of a 4d or 5d metal HSE06's gap was about 2 eV wider than the measured one, and in 44 magnetic insulators of 3d metals it missed by 0.7 eV on average."}, "notes": ["The least direct gap is taken within one spin.", "Spin–orbit coupling, which is left out, may change this gap.", "An atomic sphere holds only a third to three quarters of a 4d or 5d ion's spin.", "Coordinates of k are in the reciprocal axes of the conventional cell.", "The remaining notes are on the crystal's structure and ground state.", "The gap in r²SCAN+U may be too narrow, but a U on Mo or W can also open a gap in a crystal that is really a metal.", "The magnetic orders were compared without spin–orbit coupling, which is strong on W, and can change which is lowest.", "r²SCAN+U can choose the wrong magnetic order, or give one to a crystal that really has none."], "caution": "Some of these results are doubtful; see the notes after them.", "structure": {"cell": {"a": 8.451, "c": 5.349}, "sites": [["Ce", "8h", 0.2028, 0.399, 0], ["W", "2a", 0, 0, 0], ["O", "4d", 0, 0.5, 0.25], ["O", "16i", 0.0977, 0.1895, 0.2375]], "relaxed_in": "r²SCAN+U (U = 1 eV on Ce and 3 eV on W)", "starting_structure": "a calculated one from the Alexandria database"}, "values": {"band_gap_eV": 1.33, "gap_type": "indirect", "valence_top_at": "zone-boundary point k = (0.5, 0.5, 0)", "conduction_bottom_at": "zone-boundary point k = (0.5, 0, 0.5)", "least_direct_gap_eV": 1.4, "least_direct_gap_at": "zone-boundary point k = (0.5, 0.5, 0)", "band_gap_with_spin_orbit_eV": null, "sizes_of_the_largest_moments_within_atomic_spheres_μB": {"W": 1.1}}, "ground_state": {"method": "r²SCAN+U", "program": "dft", "energy_above_hull_meV_per_atom": 116, "band_gap_eV": 1.21, "band_gap_with_spin_orbit_eV": 1.14, "magnetic_order": "ferromagnetic"}, "notes_on_the_results": {"notes": ["Both edges belong to the majority spin.", "HSE06 can hold up moments and open a false gap in a compound of a 4d or 5d metal that is really a metal, as many ruthenates and molybdates are.", "HSE06 with spin–orbit coupling isn't set up here for magnets. The change that the coupling makes in r²SCAN+U would leave a gap of 1.26 eV, but what it does to this partly filled shell there needn't hold in HSE06."]}, "run_times": {"this_property": ["HSE06 single point with band energies, 2 runs (15 atoms, 45 k-points, bands at 7 k-points, spin-polarised): 2.2 to 3.2 min each on 16 vCPUs.", "PBEsol+U single point, 2 runs (15 atoms, 3×3×3 k-mesh, spin-polarised): 16 s each on 4 vCPUs (Intel Xeon).", "PBEsol+U search for the lowest filling of the orbitals (15 atoms, 3×3×3 k-mesh, spin-polarised, light settings): 23 s on 4 vCPUs (Intel Xeon).", "Together these used 90 vCPU-minutes."]}}